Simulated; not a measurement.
{"formula": "MnF2", "space_group": "P4_2/mnm", "property": "sound speeds, the Debye temperature, and rough estimates of the thermal conductivity", "method": {"name": "Christoffel's equation for sound, starting from the crystal as relaxed in revTPSS", "program": "VASP 6.6.1", "run_in": "revTPSS", "by_quantity": ["Debye temperature, longitudinal speed of sound, transverse speed of sound: revTPSS, from the elastic constants"], "in_general": "The elastic constants, from strained cells in the ground state's own method, give the speeds and the Debye temperature. Cahill's model gives the conductivity of a glass, and Slack's formula a rough one for the crystal, with no scattering calculated and the anharmonicity guessed from Poisson's ratio. In our test on 51 measured crystals, with r²SCAN's elastic constants, Slack's was typically off by a factor of 2.6, either way. The ground state's own program gives the stresses. Our own scripts fit the elastic constants to them, and apply the published formulas."}, "values": {"longitudinal_sound_speed_of_a_polycrystal_in_km/s": 5.65, "shear_sound_speed_of_a_polycrystal_in_km/s": 2.59, "Debye_mean_of_the_sound_speeds_in_km/s": 2.83, "highest_sound_speed_in_any_direction_in_km/s": 6.33, "lowest_sound_speed_in_any_direction_in_km/s": 1.54, "acoustic_impedance_of_a_polycrystal_in_MRayl": 22.0, "Debye_temperature_from_the_elastic_constants_in_K": 356, "least_lattice_thermal_conductivity_at_300_K_by_Cahill's_model_in_W/(m_K)": 0.94, "lattice_thermal_conductivity_at_300_K_by_Slack's_formula_in_W/(m_K)": 1.9}, "structure": {"cell": {"a": 4.899, "c": 3.306}, "sites": [["Mn", "2a", 0, 0, 0], ["F", "4f", 0.3043, 0.3043, 0]], "relaxed_in": "revTPSS", "starting_structure": "a measured one from the Crystallography Open Database"}, "notes_on_the_results": {"notes": ["Sound, from the elastic constants by VASP's revTPSS: in a polycrystal 5.65 km/s lengthwise and 2.59 in shear, from a bulk modulus of 89.4 GPa, a shear modulus of 26.2 GPa and a density of 3.89 g/cm³. Its acoustic impedance is 22.0 MRayl.", "The three waves' speeds in km/s are 5.07, 4.09 and 2.52 along a; 6.31, 2.52 and 2.52 along c. Over all directions they range from 1.54 to 6.33.", "Debye temperature: 356 K, from a mean speed of 2.83 km/s, which is over the single crystal's directions and weights the slowest waves most.", "Cahill's model gives 0.94 W/(m K) at 300 K for the conductivity that its lattice would have as a glass, which is roughly the least that it could have.", "Slack's formula gives 1.9 W/(m K) at 300 K, for 6 atoms in the primitive cell and a Grüneisen parameter of 2.28, which is only guessed from Poisson's ratio, 0.37. No scattering of phonons was calculated."]}, "run_times": {"this_calculation": ["The learned potential PET-OMat, finite-difference Hessian to precondition DFT's relaxation, 5 runs (6 atoms): 9 to 10 s each on 4 vCPUs (Intel Xeon), summing to 48 s.", "VASP, revTPSS relaxation in a fixed cell for the elastic constants, 5 runs (6 atoms, 216 k-points, spin-polarised): from 2.7 min (3 steps) to 6.2 min (4 steps) on 16 vCPUs, summing to 24 min.", "Together these used 6.3 vCPU-hours."]}}